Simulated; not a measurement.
{"formula": "Ba2BiFeSe5", "space_group": "Pnma", "property": "vacancy", "of": {"defect": "Fe vacancy", "charge": 0}, "method": {"name": "r²SCAN+rVV10 supercell, relaxed in a fixed cell", "program": "dft", "known_error": "In 25 pure metals the vacancy's energy was 0.3 eV from the measured one on average and up to 1.1 eV off, and five vacancies other than O's in compounds with a gap were 0.2 to 1.1 eV too low; no alloy or metallic compound was checked, and of magnetic compounds only two oxides, whose O vacancies were 0.3 and 0.9 eV too high."}, "notes": ["Only the neutral defect was calculated, though in a crystal with a gap a charged one may cost less.", "The values leave out spin–orbit coupling.", "The remaining notes are on the crystal's structure and ground state.", "Without a U, the gap in r²SCAN+rVV10 of a compound with moments on an open d shell can be several times too narrow.", "r²SCAN+rVV10 can choose the wrong magnetic order, or give one to a crystal that really has none."], "values": {"formation_energy_with_its_atom_put_in_its_element_eV": null, "element_as": null, "change_of_net_moment_muB": null}, "structure": {"cell": {"a": 12.631, "b": 9.175, "c": 9.185}, "sites": [["Ba", "8d", 0.1761, 0.0089, 0.1157], ["Bi", "4c", 0.4793, 0.25, 0.9724], ["Fe", "4c", 0.4022, 0.25, 0.3293], ["Se", "4c", 0.0052, 0.25, 0.961], ["Se", "4c", 0.2199, 0.25, 0.3857], ["Se", "4c", 0.2802, 0.25, 0.8709], ["Se", "8d", 0.0585, 0.5386, 0.6851]], "relaxed_in": "r²SCAN+rVV10", "starting_structure": "a calculated one from the Materials Cloud three-dimensional crystals database, as copied in the data set Massive Atomic Diversity"}, "ground_state": {"method": "r²SCAN+rVV10", "program": "dft", "energy_above_hull_meV_per_atom": 0, "magnetic_order": "antiferromagnetic"}, "notes_on_the_results": {"notes": ["Its energy isn't settled. It changes the moments of atoms over 5.1 Å away by up to 0.3 μB, so the supercell has left the crystal's magnetic state. In a supercell of 72 atoms that repeats every 9.2 Å, the calculation gave 2.02 eV for the vacancy on Fe, against ferromagnetic bcc Fe (space group Im-3m). The cell's net moment changed by 4.00 μB. A lone vacancy's energy in this crystal may be very different, so nothing here counts as a value. A learned potential (PET-OMat) gave DFT its first guess. 14 further starting structures for DFT had a new bond between two of the vacancy's anions, or one anion moved into the empty site. Those gave no clearly lower form."]}, "run_times": {"this_property": ["The learned potential PET-OMat, relaxations of a supercell with a vacancy (71 atoms, 2 defect positions): 50 s on 16 vCPUs (AMD EPYC).", "r²SCAN+rVV10 relaxation in a fixed cell, 23 runs (2 k-points, spin-polarised): from 40 s (72 atoms, 6 steps) to 4.1 min (71 atoms, 19 steps) on 16 vCPUs (AMD EPYC), summing to 43 min.", "r²SCAN+rVV10 single point, 14 runs (spin-polarised): from 25 s (72 atoms, 2 k-points) to 2.8 min (71 atoms, 12 k-points) on 16 vCPUs (AMD EPYC), summing to 15 min.", "Together these used 16 vCPU-hours.", "Its runs, timed or not, include those on the perfect crystal, but not any shared ones behind its element's energy."]}}